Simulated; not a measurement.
{"formula": "Tl2CeBiSe4", "space_group": "P2/m", "property": "band gap", "method": {"name": "HSE06, without phonons or spin–orbit coupling", "program": "dft", "known_error": "We have no test on such magnets, and in our tests on 44 magnetic insulators of 3d metals HSE06 missed the measured gap by 0.7 eV on average."}, "notes": ["The least direct gap is taken within one spin.", "Spin–orbit coupling, which is left out, may narrow or close this gap.", "In our tests on 266 insulators with bismuth, it took 0.45 eV off the gap in the median, and up to 1.7.", "HSE06 with spin–orbit coupling isn't set up here for magnets.", "Coordinates of k are in the reciprocal axes of the conventional cell.", "The remaining notes are on the crystal's structure and ground state.", "r²SCAN leaves the 4f electron of trivalent Ce at the Fermi level, which can make an insulator a metal. A partly filled 4f shell has several states in r²SCAN, and a calculation can end in one that is up to 0.1 eV per atom above the lowest.", "r²SCAN+rVV10 can choose the wrong magnetic order, or give one to a crystal that really has none."], "caution": "The crystal's structure or ground state is in some doubt; see the notes after the results.", "values": {"band_gap_eV": 1.0, "gap_type": "between opposite spins", "valence_top_at": "zone-boundary point k = (0, 0, 0.5)", "conduction_bottom_at": "Γ", "least_direct_gap_eV": 1.5, "least_direct_gap_at": "Γ", "band_gap_with_spin_orbit_eV": null}, "structure": {"cell": {"a": 7.432, "b": 4.292, "c": 7.986, "beta": 108.1}, "sites": [["Tl", "1a", 0, 0, 0], ["Tl", "1e", 0.5, 0.5, 0], ["Ce", "1f", 0, 0.5, 0.5], ["Bi", "1g", 0.5, 0, 0.5], ["Se", "2m", 0.2395, 0, 0.715], ["Se", "2n", 0.2626, 0.5, 0.2841]], "relaxed_in": "r²SCAN+rVV10", "starting_structure": "a calculated one from the Alexandria database"}, "ground_state": {"method": "r²SCAN+rVV10", "program": "dft", "energy_above_hull_meV_per_atom": 4, "band_gap_eV": 0.2, "magnetic_order": "ferromagnetic", "kind_of_order_is_decided_in_this_method": false}, "notes_on_the_results": {"notes": ["The valence top is in the minority spin, and the conduction bottom in the other.", "The remaining notes are on the crystal's structure and ground state.", "The magnetic order is undecided, since the lowest states are too close to rank with confidence."]}, "run_times": {"this_property": ["HSE06 single point with band energies, with its SCF unconverged (8 atoms, 45 k-points, bands at 10 k-points, spin-polarised): 56 s on 16 vCPUs (Intel Xeon).", "HSE06 single point with band energies (8 atoms, 45 k-points, bands at 10 k-points, spin-polarised): 7.9 min on 16 vCPUs (Intel Xeon).", "Together these used 2.3 vCPU-hours."]}}